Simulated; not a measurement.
{"conductor": "Ta (bcc)", "space_group": "Im-3m (229)", "shape": "a free-standing wire along [110]", "atoms_in_the_bare_cut's_repeat": "Ta24", "nominal_diameter_nm_at_r²SCAN's_lattice": 1.09, "series": ["The wires of Ta (bcc) along [110]", "Conductors' bare wires of about 1.25 nm in diameter"], "about": "The ballistic conductance counts the channels that are open along the current, with the atoms at rest. It's the most that this perfect periodic structure could pass, with ideal contacts, and isn't a resistivity: a real line conducts far less once it's longer than a mean free path, and roughness can scatter its surface's states most.", "method": "Plane-wave PAW DFT in VASP, in r²SCAN, PBEsol, RPBE and PBEsol+SOC, at 450 eV, with the datasets Ta_pv, about 11 Å of vacuum and no dipole correction. The structure is r²SCAN's, and in PBEsol and RPBE it's scaled evenly to that method's own bulk volume, without being relaxed again. PBEsol+SOC adds spin–orbit coupling to PBEsol's converged potential, without further self-consistency. The self-consistent run, which gives the work function, has a Gaussian smearing of 0.06 eV, and k-points that span 60 Å or more. In its fixed potential we took the bands and their slopes at 42 k-points in r²SCAN, on a mesh that is 3 times as fine near the Fermi level. Our own script then continued each level linearly across its cell of that mesh, found the chemical potential at 300 K, and averaged the number of open channels over the electrons' energies. The bulk's values are calculated likewise, along the same direction. The nominal diameter and cross-section are those of a cylinder that holds the conductor's atoms at the bulk's mean volume for an atom. The excess energy is at 0 K, over as much of the bulk crystal as its atoms make. 1 fΩ m² is 10⁻¹⁵ Ω m², and one quantum is 77.5 µS.", "structure_found_by": "Of the round cuts of about this diameter through the crystal, we took the one that breaks the fewest bonds for its girth, by a count of bonds and not by DFT. It keeps r²SCAN's bulk lattice along its axis, in the shortest repeat. PBEsol relaxed all its atoms, both as cut and from a shaken start with no symmetry. The shaken one ended no lower, to within 8 meV, so r²SCAN then relaxed the other. Longer repeats and other packings weren't searched, so it needn't be the lowest form, and a real wire might reconstruct or break up. r²SCAN's relaxation has 0.1 eV of smearing, and k-points that span 40 Å or more. With those it also tried a start with parallel moments and one with mixed signs. The cell is 0.045 eV lower with moments, so it was relaxed again with them, and the other methods start from those. Each method's final run also started from larger moments, whose state is taken, with no further relaxation, if it's over 3 meV lower. r²SCAN was also searched again with its final run's settings, from parallel and mixed moments, and the lowest settled state is taken if it's over 3 meV lower, in that method alone and with no further relaxation. Another magnetic order may be lower still.", "tests": "Our sums gave free electrons' exact conductance within 1% in one, two and three dimensions, but they can miscount at a node or a small gap, usually upwards, unless the mesh there is very fine. Several metals' bulk conductances are within about 1% of those that a second code, our DFT code, gave by another method, and CoSi's and CuAl2's within 3%. A finer mesh moved most tested bulks' by at most about 1%. In six wires, of Cu, Ru, Mo, NiAl, CoSi and NbAs, a cutoff of 600 eV, 5 Å more vacuum or denser k-points in the self-consistent run moved r²SCAN's conductance by at most 1.3%, its excess energy by 0.2% and its work function by 0.09 eV (2%). Two other settings matter more. ", "lab_check": "The conductance hasn't been checked against measurements. The work functions missed our check, on 24 clean faces of ten elements, in films of 1.5 nm or more, against Derry, Kern and Worth's recommended values (as arXiv:1902.07811 quotes them). On average r²SCAN's were 0.28 eV (5.9%) off, PBEsol's 0.20 eV (4.2%) and RPBE's 0.41 eV (8.7%), mostly too low, where our mark was 5%. Their changes between faces were 38 to 43% off, against a mark of 35%, though about 89% had the right sign.", "doubts": ["Some of these results are doubtful; see the notes after them."], "results": {"r²SCAN": {"ballistic_conductance_along": {"[110]": {"in_quanta_of_2e2_over_h": 5.38, "per_area_of_the_cross_section_per_fOhm_m2": 0.449, "the_bulk's_per_fOhm_m2": 1.7, "over_the_bulk's": 0.264, "quanta_with_the_chemical_potential_shifted_by_eV": {"-0.2": 6.57, "-0.1": 6.77, "+0.1": 7.46, "+0.2": 6.71}, "percent_in_the_up_spin": 50, "conductivity_over_the_bulk's_if_all_states_had_one_lifetime": 0.112}}, "density_of_states_at_the_chemical_potential_per_eV_and_atom_of_the_conductor": 0.914, "the_bulk's_density_of_states": 1.22, "work_function_eV": 3.7, "excess_energy_eV_per_atom": 1.194, "excess_energy_per_nominal_surface_J_m2": 2.87, "moments_in_the_atoms'_spheres_muB": {"least": -0.48, "most": 0.48, "sum": 0.0}}, "PBEsol": {"lengths_scaled_by": 0.992, "ballistic_conductance_along": {"[110]": {"in_quanta_of_2e2_over_h": 12.1, "per_area_of_the_cross_section_per_fOhm_m2": 1.03, "the_bulk's_per_fOhm_m2": 1.79, "over_the_bulk's": 0.574, "quanta_with_the_chemical_potential_shifted_by_eV": {"-0.2": 8.92, "-0.1": 11.2, "+0.1": 11.0, "+0.2": 7.41}, "conductivity_over_the_bulk's_if_all_states_had_one_lifetime": 0.338}}, "density_of_states_at_the_chemical_potential_per_eV_and_atom_of_the_conductor": 1.14, "the_bulk's_density_of_states": 1.26, "work_function_eV": 3.75, "excess_energy_eV_per_atom": 1.206, "excess_energy_per_nominal_surface_J_m2": 2.95, "moments_in_the_atoms'_spheres_muB": "none"}, "RPBE": {"lengths_scaled_by": 1.0092, "ballistic_conductance_along": {"[110]": {"in_quanta_of_2e2_over_h": 12.2, "per_area_of_the_cross_section_per_fOhm_m2": 1.0, "the_bulk's_per_fOhm_m2": 1.68, "over_the_bulk's": 0.594, "quanta_with_the_chemical_potential_shifted_by_eV": {"-0.2": 8.11, "-0.1": 11.5, "+0.1": 10.3, "+0.2": 7.08}, "conductivity_over_the_bulk's_if_all_states_had_one_lifetime": 0.329}}, "density_of_states_at_the_chemical_potential_per_eV_and_atom_of_the_conductor": 1.33, "the_bulk's_density_of_states": 1.33, "work_function_eV": 3.54, "excess_energy_eV_per_atom": 1.061, "excess_energy_per_nominal_surface_J_m2": 2.51, "moments_in_the_atoms'_spheres_muB": "none"}, "PBEsol+SOC": {"lengths_scaled_by": 0.992, "ballistic_conductance_along": {"[110]": {"in_quanta_of_2e2_over_h": 10.0, "per_area_of_the_cross_section_per_fOhm_m2": 0.85, "the_bulk's_per_fOhm_m2": 1.8, "over_the_bulk's": 0.471, "quanta_with_the_chemical_potential_shifted_by_eV": {"-0.2": 6.98, "-0.1": 9.01, "+0.1": 8.63, "+0.2": 6.95}, "conductivity_over_the_bulk's_if_all_states_had_one_lifetime": 0.231}}, "density_of_states_at_the_chemical_potential_per_eV_and_atom_of_the_conductor": 1.13, "the_bulk's_density_of_states": 1.3}}, "agreement_on_the_conductance_per_area": {"[110]": {"range_across_methods_as_percent_of_their_mean": 70, "it_is": "below the bulk's in every method"}}, "inside_the_wire": {"about": "In r²SCAN. The shares of the conductance along [110] weigh each state by its projections on the atoms' spheres, which favour d orbitals.", "a_bond_joins_atoms_of_the_ideal_cut_within_A": 3.44, "percent_of_the_bulk's_bonds_lost": 27, "mean_change_in_a_bond's_length_percent": -2.8, "widest_distance_across_between_nuclei_A": 9.6, "percent_of_atoms_that_lost_a_bond": 75, "percent_of_the_conductance_on_those": 76}, "structure_in_r²SCAN": {"repeat_A": [[4.6793, 0.0, 0.0]], "currents'_directions": {"[110]": [1.0, 0.0, 0.0]}, "atoms_A": [["Ta", 0.0, 5.3, 8.029], ["Ta", 2.34, 5.3, 10.331], ["Ta", 2.34, 3.666, 8.045], ["Ta", 0.0, 3.666, 10.31], ["Ta", 2.34, 6.934, 8.049], ["Ta", 0.0, 6.934, 10.315], ["Ta", 0.0, 2.054, 7.994], ["Ta", 2.34, 2.05, 10.367], ["Ta", 2.34, 5.314, 5.749], ["Ta", 0.0, 3.725, 5.786], ["Ta", 0.0, 5.286, 12.611], ["Ta", 0.0, 8.55, 7.993], ["Ta", 2.34, 3.702, 12.582], ["Ta", 0.0, 6.898, 5.778], ["Ta", 2.34, 8.546, 10.365], ["Ta", 2.34, 6.875, 12.573], ["Ta", 2.34, 2.109, 5.894], ["Ta", 2.34, 0.607, 8.136], ["Ta", 0.0, 2.127, 12.481], ["Ta", 0.0, 0.61, 10.227], ["Ta", 2.34, 8.473, 5.879], ["Ta", 0.0, 8.491, 12.465], ["Ta", 2.34, 9.99, 8.133], ["Ta", 0.0, 9.993, 10.224]], "their_moments_muB": [-0.05, 0.05, -0.04, 0.0, 0.01, 0.04, 0.06, 0.06, -0.04, 0.2, 0.04, -0.06, -0.12, 0.12, -0.06, -0.2, -0.38, -0.18, -0.46, -0.17, 0.46, 0.38, 0.17, 0.18]}, "notes_on_the_results": {"doubts": ["It has moments in r²SCAN, unlike the bulk in these runs. r²SCAN tends to overestimate a metal's moments, so they may be too large or spurious.", "The methods differ by over half on the largest moment, which is part of their spread."]}, "run_times": ["r²SCAN relaxation of a bulk crystal, in VASP, 2 runs (1 atoms): 11 to 31 s each on 16 vCPUs (AMD EPYC, Intel Xeon).", "r²SCAN bands of a bulk crystal, in VASP (1 atoms): 319 s on 16 vCPUs (Intel Xeon).", "PBEsol relaxation of a bulk crystal, in VASP, 2 runs (1 atoms): 5 to 12 s each on 16 vCPUs (AMD EPYC, Intel Xeon).", "PBEsol bands of a bulk crystal, in VASP (1 atoms): 77 s on 16 vCPUs (AMD EPYC).", "RPBE relaxation of a bulk crystal, in VASP, 2 runs (1 atoms): 8 to 14 s each on 16 vCPUs (AMD EPYC).", "RPBE bands of a bulk crystal, in VASP (1 atoms): 88 s on 16 vCPUs (AMD EPYC).", "PBEsol bands with spin–orbit coupling of a bulk crystal, in VASP (1 atoms): 309 s on 16 vCPUs (Intel Xeon).", "PBEsol relaxation of a wire, in VASP, 2 runs (24 atoms): 1,289 to 1,355 s each on 32 vCPUs (Intel Xeon).", "r²SCAN relaxation of a wire, in VASP, 2 runs (24 atoms): 536 to 863 s each on 32 vCPUs (AMD EPYC, Intel Xeon).", "r²SCAN single point of a wire, in VASP, 5 runs (24 atoms): 1,161 to 6,048 s each on 32 vCPUs (AMD EPYC, Intel Xeon).", "r²SCAN relaxation of a wire, in VASP, which ended unfinished (24 atoms): 2,824 s on 32 vCPUs (AMD EPYC).", "r²SCAN bands of a wire, in VASP (24 atoms): 4,494 s on 32 vCPUs (AMD EPYC).", "r²SCAN single point of a bulk crystal, in VASP (1 atoms): 83 s on 16 vCPUs (Intel Xeon).", "PBEsol bands of a wire, in VASP (24 atoms): 2,680 s on 32 vCPUs (AMD EPYC).", "PBEsol single point of a wire, in VASP (24 atoms): 406 s on 32 vCPUs (AMD EPYC).", "PBEsol single point of a bulk crystal, in VASP (1 atoms): 39 s on 16 vCPUs (AMD EPYC).", "RPBE bands of a wire, in VASP (24 atoms): 3,670 s on 32 vCPUs (Intel Xeon).", "RPBE single point of a wire, in VASP (24 atoms): 899 s on 32 vCPUs (Intel Xeon).", "RPBE single point of a bulk crystal, in VASP (1 atoms): 25 s on 16 vCPUs (Intel Xeon).", "PBEsol bands with spin–orbit coupling of a wire, in VASP (24 atoms): 5,103 s on 32 vCPUs (AMD EPYC)."]}